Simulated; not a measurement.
{"property": "binding of a point defect to a dislocation", "host": "InP", "host_structure": "zinc-blende", "dislocation": "perfect 60° dislocation", "burgers_vector": "1/2⟨110⟩, 4.18 Å long", "line": "⟨110⟩", "glide_plane": "{111}", "core": "P core", "form": "glide set, with a 5/7 ring and a single period (rings as seen along the line)", "defect": "interstitial H", "series": ["Interstitials at the perfect 60° dislocation (P core) in InP, by defect", "Interstitial H at the dislocations of InP, by dislocation"], "definition": "The defect's energy in the perfect crystal less that at its best place found at the core, each over the same cell without it, so that a positive value means attraction. The defect is defined by the atoms added and removed, and may take any shape. The main value has the Fermi level 63% of the way up each method's own gap, which is about as near to the middle as the clean cores stay neutral in HSE06, and on each side the charge that HSE06 makes stable there, among those found. The cores' own bands keep their filling.", "cell": "A periodic cell of 576 atoms, 16.7 Å long along the line, has two straight dislocations of opposite sign. Each lies 20 Å from the nearest other, and the cell was strained to cancel its mean stress, except along the line. They were begun undissociated, and the cell is too small for widely split partials. The two cores are chemically unlike, and can carry opposite charges, which shifts each one's electrostatic potential. One dislocation takes the defect.", "method": "Plane-wave PAW DFT in our DFT code, at 0 K, with no vibrations or spin–orbit coupling. Every run has a cutoff of 330 eV (the middle of its fade, and below the program's default for many elements) and Gaussian smearing of 0.01 eV. r²SCAN relaxed the structures, at its own lattice. The values in HSE06 and a dielectric-dependent r²SCAN hybrid (10.3% exact exchange, which is 1/ε∞ in r²SCAN) are single points on those. Each supercell's energy follows our DFT code's search for lower electronic states, magnetic ones included. The reference is a perfect supercell of 576 atoms with the same length along the line. Forces are under 0.02 eV/Å, at the k-point (¼, ¼, ¼). Charged cells have Kumagai and Oba's correction, with r²SCAN's static permittivity (a mean of 12.7), and the two cells are aligned by the potential at the atoms farthest from the cores. A charge counts only where our own test finds its carriers bound to the defect, and not spread through the cell or along a core. A carrier that only a hybrid's own relaxation would trap is missed.", "search": "At the core the learned potential PET-MAD made 96 relaxations, from unlike hollows and other places and from random leaps. At each charge of the main search another learned potential relaxed 76 starts. DFT relaxed 18 structures: the lowest of those, and at other charges its own lowest and some with a bond opened. The perfect crystal was searched likewise, with 10 in DFT.", "known_errors": "This kind of calculation missed its small check against measurements. In Si, r²SCAN binds neutral O 44% and neutral B 90% more strongly than measured, and neutral Au 53% more weakly, though measurements average over sites. A weaker check of sites, mostly against images of nitride alloys, passed with 9 of 10: in eight cases in GaN, AlN and diamond (four from one experiment) r²SCAN puts the solute on the observed side of the core, as its size alone would, and in GaN it picks the dislocation that gathers more Al, but not the one that gathers more Mg. Binding energies in other hosts, and the charge levels, are unchecked. In 15 repeats, a cell with 1.8 times the atoms changed r²SCAN's binding by 0.025 eV (3%) on average, and by up to 0.08 eV (20%) for a charged dopant in GaAs. In 5, a longer line changed it by 0.016 eV (1%) on average. In 29 random cases, two searches from different seeds, one twice as wide and neither with exchanges of atoms, gave main values within 0.05 eV in 25. For a vacancy and an interstitial in SiC they differed by 0.6 and 0.7 eV (19 and 66%). In 6 cases the energy at some charge differed by over 0.1 eV, so the other charges and the levels are less sure. On 67 bindings in 14 semiconductors, r²SCAN in VASP differed by 0.024 eV (2%) on average, and at most by 0.18 eV (43%), for Cu in InP. That leaves out five in which VASP ended in another spin state, and those in which it gave no value. In 58 tests of r²SCAN, PBEsol and RPBE on small cells, these settings gave forces within 0.5% of those at 600 eV with the default cores.", "doubts": ["A charged defect's binding here includes the electrostatic potential of a charged line, which depends on the distance to the other core, and in a real crystal on its screening."], "charge": {"at_the_core": 1, "in_the_perfect_crystal": 1}, "binding_energy_eV": {"r²SCAN": 1.48, "HSE06": 1.51, "dielectric-dependent r²SCAN hybrid": 1.52}, "agreement": "All find attraction. They span 0.04 eV, or 3% of their mean size.", "by_charge": {"+3": {"r²SCAN at the core": "1 P at 1.42 Å, 0.0 μB, but not stable while the clean core is neutral, so the core itself may hold these carriers", "r²SCAN in the perfect crystal": "leaves holes in a band"}, "+2": {"r²SCAN at the core": "1 P at 1.42 Å, 1.0 μB, but not stable while the clean core is neutral, so the core itself may hold these carriers", "r²SCAN in the perfect crystal": "not calculated"}, "+1": {"r²SCAN at the core": "1 P at 1.42 Å, 0.0 μB", "r²SCAN in the perfect crystal": "1 P at 1.42 Å, 0.0 μB", "binding_eV": {"r²SCAN": 1.48, "HSE06": 1.51}}, "0": {"r²SCAN at the core": "leaves electrons in a band", "r²SCAN in the perfect crystal": "1 P at 1.46 Å, 1.0 μB, and metastable, as freeing carriers to a band gains 0.29 eV"}, "−1": {"r²SCAN at the core": "leaves electrons in a band", "r²SCAN in the perfect crystal": "4 In at 2.06–2.51 Å, 0.0 μB"}}, "charge_levels": {"about": "Transitions between the charges that count, in eV above the perfect crystal's valence edge, so with no shallow, hydrogen-like ones. HSE06 has only the charges that r²SCAN makes stable in or near its gap, at the core or in the crystal. The core's are given only within the window in which the clean core stays neutral, as judged by the clean array's bands and by opening or forming a bond to trap two carriers, with like trials of one.", "r²SCAN": {"crystal's_gap": 1.03, "in_the_perfect_crystal": "none found", "window": [0.53, 0.89], "at_the_core": "none found", "binding_eV_with_the_Fermi_level_at_the_window's_ends": [1.48, 1.48]}, "HSE06": {"crystal's_gap": 1.36, "in_the_perfect_crystal": {"+1/−1": 1.33}, "window": [0.81, 1.2], "at_the_core": "none found", "binding_eV_with_the_Fermi_level_at_the_window's_ends": [1.51, 1.51]}}, "by_place": {"about": "r²SCAN's binding at each unlike place that it relaxed, with the charge +1 there and in the perfect crystal.", "columns": ["x from the core's middle (Å)", "y", "the clean site's volume (% over the crystal's)", "nearest atoms", "binding (eV)"], "rows": [[0.8, 0.4, -4.3, "1 P at 1.42 Å", 1.48], [0.8, 0.6, -4.3, "1 P at 1.41 Å", 1.2], [1.4, -0.7, -3.3, "1 P at 1.42 Å", 1.18], [0.7, 0.2, -4.3, "1 P at 1.43 Å", 1.08], [1.4, -0.6, -3.0, "1 P at 1.42 Å", 1.05], [-3.4, 0.1, -2.5, "1 P at 1.42 Å", 1.05], [4.2, 0.0, -0.4, "1 P at 1.42 Å", 0.99]]}, "structures_in_r²SCAN": {"about": "Of the main states. Atoms are given in Å from the guest, with z along the line, and at the core y normal to {111}. The crystal's nearest neighbours are 2.56 Å apart. An interstitial's clean site is the six nearest atoms of the clean cell. A Löwdin charge depends on its basis, and suits only a comparison of the two places.", "clean_core": {"period_ang": 4.18, "in_8.35_ang_of_line": {"rings_of_3_4_5_or_7_atoms": {"5": 2, "7": 6}, "atoms_without_their_four_usual_neighbours": {"P bonded to 2 In and 1 P": 2, "P bonded to 3 In and 1 P": 2}}, "shortest_and_longest_bonds_ang": {"In–P": [2.49, 2.72], "P–P": [2.21, 2.21]}, "least_and_greatest_bond_angle_deg": [83, 136]}, "at_the_core": {"ang_from_the_core's_middle": 0.9, "side": "level with its middle", "clean_site's_Voronoi_volume_percent_over_the_crystal's": -4.3, "electron's_potential_energy_at_the_clean_site_over_the_far_atoms'_eV": 0.08, "nearest_atoms": "1 P at 1.42 Å", "host_atoms_that_moved_over_0.3_bonds": 0, "Lowdin_charge_e": 0.03, "moment_added_to_the_cell_muB": 0.0, "charge_correction_eV": 0.05, "atoms": ["H 0.00 0.00 0.00", "P 0.20 -0.51 -1.31", "P -1.77 -0.43 2.12", "P -1.88 -0.43 -2.05", "In -2.80 0.71 0.04", "In 2.43 0.69 -1.84", "In 0.78 -2.98 -0.73", "P 0.13 -0.32 3.25", "In 2.30 0.59 2.36", "P 3.61 -0.23 0.36", "P -2.09 3.20 0.05", "In 0.50 3.95 0.17", "P -1.53 -3.84 -0.35", "P 1.84 3.19 -1.91", "In -2.53 -2.87 1.78", "P 1.85 3.16 2.26", "P 1.94 -3.66 1.38", "In 0.76 -2.78 3.48", "In -2.54 -2.91 -2.43"]}, "in_the_perfect_crystal": {"nearest_atoms": "1 P at 1.42 Å", "host_atoms_that_moved_over_0.3_bonds": 0, "Lowdin_charge_e": -0.02, "moment_added_to_the_cell_muB": 0.0, "charge_correction_eV": 0.06, "atoms": ["H 0.00 0.00 0.00", "P 0.66 -0.46 -1.17", "In -1.03 0.73 1.73", "In 0.49 -3.02 -0.90", "In 3.02 0.55 -0.90", "In -0.77 0.55 -3.07", "P 0.50 -0.35 3.38", "P -3.23 -0.35 1.24", "P -0.74 3.16 1.24", "P 1.69 -3.75 1.23", "P 4.10 -0.34 1.23", "P -1.95 -3.75 -0.87", "P 2.89 3.09 -0.87", "P -3.16 -0.34 -2.95", "P -0.73 3.09 -2.95", "In 0.46 -2.93 3.31", "In 2.91 0.55 3.31", "In -3.14 -2.93 1.24", "In 1.71 3.94 1.24", "In -4.37 0.55 -0.88", "In -1.97 3.94 -0.89"]}}, "run_times": ["r²SCAN relaxation of the host alone in the dipole's cell, with a search for lower electronic states, in our DFT code (576 atoms): 53 s on one H200.", "a search of a defect's sites and shapes, with the learned potential PET-MAD, 2 runs (576 atoms): 262 to 441 s each on 16 vCPUs (AMD EPYC, Intel Xeon).", "r²SCAN relaxation of the defect in the dipole's cell, with a search for lower electronic states, in our DFT code, 18 runs (577 atoms): 55 to 139 s each on one H100.", "relaxations with a learned potential, and not DFT, 10 runs (577 atoms): 15 to 34 s each on one shared H100.", "r²SCAN relaxation of the host after the guest has left, in the dipole's cell, with a search for lower electronic states, in our DFT code, 3 runs (576 atoms): 60 to 72 s each on one H100.", "HSE06 single point of the defect in the dipole's cell, with a search for lower electronic states, in our DFT code, 2 runs (577 atoms): 121 to 124 s each on one H100.", "HSE06 single point of the host alone in the dipole's cell, with a search for lower electronic states, in our DFT code (576 atoms): 116 s on one H100.", "r²SCAN relaxation of carriers that the clean core traps, in the dipole's cell, with a search for lower electronic states, in our DFT code (576 atoms): 379 s on one H200.", "HSE06 single point of carriers that the clean core traps, in the dipole's cell, with a search for lower electronic states, in our DFT code (576 atoms): 240 s on one H200.", "r²SCAN relaxation of carriers that the clean core traps, in the dipole's cell, with a search for lower electronic states, in our DFT code, 7 runs (576 atoms): 55 to 415 s each on one H100.", "HSE06 single point of carriers that the clean core traps, in the dipole's cell, with a search for lower electronic states, in our DFT code, 2 runs (576 atoms): 127 to 142 s each on one H100.", "dielectric-dependent r²SCAN hybrid single point of the defect in the dipole's cell, with a search for lower electronic states, in our DFT code (577 atoms): 161 s on one H100.", "dielectric-dependent r²SCAN hybrid single point of the host alone in the dipole's cell, with a search for lower electronic states, in our DFT code (576 atoms): 153 s on one H100.", "r²SCAN relaxation of the host alone in the perfect supercell, with a search for lower electronic states, in our DFT code (576 atoms): 46 s on one H100.", "r²SCAN relaxation of the defect in the perfect supercell, with a search for lower electronic states, in our DFT code, 3 runs (577 atoms): 55 to 107 s each on one H100.", "r²SCAN relaxation of the defect in the perfect supercell, with a search for lower electronic states, in our DFT code, 7 runs (577 atoms): 47 to 92 s each on one H200.", "HSE06 single point of the defect in the perfect supercell, with a search for lower electronic states, in our DFT code (577 atoms): 110 s on one H200.", "HSE06 single point of the host alone in the perfect supercell, with a search for lower electronic states, in our DFT code (576 atoms): 111 s on one H200.", "HSE06 single point of the defect in the perfect supercell, with a search for lower electronic states, in our DFT code (577 atoms): 122 s on one H100.", "dielectric-dependent r²SCAN hybrid single point of the defect in the perfect supercell, with a search for lower electronic states, in our DFT code (577 atoms): 163 s on one H100.", "dielectric-dependent r²SCAN hybrid single point of the host alone in the perfect supercell, with a search for lower electronic states, in our DFT code (576 atoms): 148 s on one H200."]}